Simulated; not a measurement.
{"formula": "Sc2Cr4Ni3C3", "space_group": "C2/c", "property": "electric field gradients and quadrupole couplings", "method": {"name": "r²SCAN", "program": "our DFT code", "known_error": "In our tests on 74 crystals, none a known magnet or with a U, 83 quadrupole couplings lay typically 10% from the measured ones, but small ones can be far off, and in four salts with nearly degenerate d orbitals Fe's Mössbauer splittings were mostly 1.6 to 3 times too large."}, "notes": ["The gradients are for atoms at rest. Vzz is the tensor's principal value of largest size. A coupling is the size of eQVzz/h, for the isotope's tabulated quadrupole moment Q (Stone, IAEA, INDC(NDS)-0833, 2021). A site's number counts its element's sites in the structure's order.", "The gradients are those of the magnetic state, whose order, uneven filling of the orbitals or slight distortion can give a site a gradient or an asymmetry that the structure's symmetry forbids. Where it makes a site's atoms differ, the largest is given. An NQR line leaves out the hyperfine field of that order, which would split it.", "The remaining notes are on the crystal's structure and ground state.", "r²SCAN puts the magnetic metals Cr, Fe and Co too low in energy beside many of their compounds, so one that has been made can seem unstable, most of all where that element is among its competing phases.", "r²SCAN can give a metal moments that are too large, or that the real one lacks, and can choose the wrong order."], "caution": "Some of these results are doubtful; see the notes after them.", "structure": {"cell": {"a": 8.754, "b": 5.068, "c": 12.722, "beta": 103.89}, "sites": [["Sc", "8f", 0.0375, 0.0812, 0.8759], ["Cr", "8f", 0.111, 0.4058, 0.081], ["Cr", "8f", 0.228, 0.4208, 0.419], ["Ni", "4e", 0, 0.4182, 0.25], ["Ni", "8f", 0.2494, 0.1654, 0.2502], ["C", "4c", 0.25, 0.25, 0], ["C", "8f", 0.0869, 0.261, 0.4997]], "relaxed_in": "r²SCAN", "starting_structure": "a calculated one from the Open Quantum Materials Database"}, "values": {"sites": {"Sc": {"Vzz_1e21_V_per_m2": 1.94, "asymmetry": 0.43, "Vzz_axis": "at 56° to its shortest bond (to C)", "isotope": "45Sc", "quadrupole_coupling_size_MHz": 10.3, "highest_NQR_line_MHz": 2.17}, "Cr1": {"Vzz_1e21_V_per_m2": -0.85, "asymmetry": 0.86, "isotope": "53Cr", "quadrupole_coupling_size_MHz": 3.07, "highest_NQR_line_MHz": 1.72}, "Cr2": {"Vzz_1e21_V_per_m2": -0.83, "asymmetry": 0.89, "isotope": "53Cr", "quadrupole_coupling_size_MHz": 3.0, "highest_NQR_line_MHz": 1.68}, "Ni1": {"Vzz_1e21_V_per_m2": -3.62, "asymmetry": 0.24, "isotope": "61Ni", "quadrupole_coupling_size_MHz": 14.2, "highest_NQR_line_MHz": 7.16}, "Ni2": {"Vzz_1e21_V_per_m2": -3.37, "asymmetry": 0.22, "isotope": "61Ni", "quadrupole_coupling_size_MHz": 13.2, "highest_NQR_line_MHz": 6.66}, "C1": {"Vzz_1e21_V_per_m2": 1.33, "asymmetry": 0.41}, "C2": {"Vzz_1e21_V_per_m2": -0.9, "asymmetry": 0.4}}}, "ground_state": {"method": "r²SCAN", "program": "our DFT code", "energy_above_hull_meV_per_atom": 16, "magnetic_order": "ferromagnetic"}, "notes_on_the_results": {"notes": ["The gradient at Ni1 and Ni2 is less sure than the known error says. In our repeats of gradients over 0.3 × 10²¹ V/m² that passed our other checks, our DFT code's and VASP's sizes differed by over a quarter at 17 of 48 sites of Ni and 12 of 44 of Ir, against 4% of all others.", "At Cr1, Cr2, Ni1, Ni2, C1 and C2, a coarser mesh of k-points may change the gradient by up to a quarter, or by 0.04 × 10²¹ V/m² where it is small.", "Where the asymmetry is near 1, Vzz's sign and axis say little."]}, "run_times": {"this_property": ["Our DFT code, r²SCAN single point with electric field gradients, 2 runs (24 atoms, spin-polarised): 2.3 min (363 k-points) and 5.5 min (672 k-points) on 16 vCPUs."]}}